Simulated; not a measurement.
{"formula": "Fr3HI2", "space_group": "P-3m1", "property": "refractive index and optical absorption", "method": {"name": "r²SCAN+rVV10 by independent particles, moved to HSE06's gap, without excitons, local fields, phonons or spin–orbit coupling", "program": "dft", "known_error": "In our tests on 54 crystals with direct gaps over 1.2 eV, it missed the refractive index measured below the gap by 3% on average, while Abbe numbers were about a quarter too high, and absorption near the edge was often only half the measured."}, "notes": ["If p, d or f levels of I form a band edge, spin–orbit coupling mixes them, which can shrink the spread between polarisations.", "The onsets share the error of HSE06's gap. In our tests on 150 semiconductors to which it gave 1 to 4 eV, HSE06 missed the measured gap by 0.3 eV on average, and was up to about 1 eV too narrow in ionic ones.", "The remaining notes are on the crystal's structure and ground state.", "Nearly all the compounds of Fr from which the hull is built are copies of like elements' compounds, so a missing competing phase is likelier than usual.", "The gap in r²SCAN+rVV10 is typically 20 to 30% too narrow, by our tests."], "caution": "Some of these results are doubtful; see the notes after them.", "values": {"refractive_index_at_long_wavelengths": 1.75, "electronic_permittivity": 3.05, "refractive_index_at_589_nm": 1.79, "refractive_index_at_589_nm_by_polarisation": {"across c": 1.78, "along c": 1.81}, "birefringence_at_long_wavelengths": 0.021, "birefringence_at_589_nm": 0.024, "abbe_number": 22, "onset_of_direct_absorption_at_1_per_μm_eV": 3.93, "onset_above_band_gap_eV": 0.29, "onset_of_direct_absorption_at_10_per_μm_eV": 4.34, "direct_absorption_at_589_nm_per_μm": 0, "efficiency_of_an_ideal_solar_cell_0.5_μm_thick_by_direct_absorption_percent": 0.1}, "structure": {"cell": {"a": 5.152, "c": 13.04}, "sites": [["Fr", "1a", 0, 0, 0], ["Fr", "2d", "1/3", "2/3", 0.3781], ["H", "1b", 0, 0, 0.5], ["I", "2d", "1/3", "2/3", 0.8106]], "relaxed_in": "r²SCAN+rVV10", "starting_structure": "a guess, made by putting other elements into another crystal's structure, with its cell estimated from like compounds, by learned potentials and a fit to DFT's volumes"}, "ground_state": {"method": "r²SCAN+rVV10", "program": "dft", "energy_above_hull_meV_per_atom": 64, "magnetic_order": "none"}, "notes_on_the_results": {"notes": ["Every transition is moved up by 0.63 eV, which makes the least direct gap 3.89 eV, as in HSE06. The band gap in HSE06 is 3.64 eV, and without phonons nothing is absorbed between the two.", "The transition across r²SCAN+rVV10's least direct gap, at A, is allowed: its Kane energy 2|p|²/m is 1.69 eV, as a mean over polarisations (0.00 across c and 5.1 along c).", "Some polarisation reaches 1 per μm at 3.89 eV, and at 4.07 eV all of them do, a spread of 0.18 eV. By axis, it is first reached at 4.07 eV across c and 3.89 eV along c.", "Up to 11 eV, the mean ε₂, smoothed by 0.1 eV, has peaks of 1.2 at 4.6 eV, 4.0 at 6.5 eV, 3.3 at 7.2 eV and 4.2 at 8.7 eV.", "Spin–orbit coupling, which is left out, narrows the least direct gap by 0.06 eV, and may move the onsets by as much."]}, "run_times": {"this_property": ["HSE06 single point with band energies (6 atoms, 36 k-points, bands at 3 k-points): 22 s on 16 vCPUs (Intel Xeon).", "r²SCAN+rVV10 single point with independent-particle optics, 2 runs (6 atoms, 72 k-points): 47 s (1 k-point for the optics, 19 empty bands) and 6.5 min (49 empty bands, k·p interpolation between the k-points) on 4 vCPUs (Intel Xeon).", "Together these used 35 vCPU-minutes."]}}